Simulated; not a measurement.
{"formula": "NaZnSiO3(OH)", "space_group": "P2_12_12_1", "property": "Seebeck coefficient against doping and temperature", "of": {"carriers": "electrons"}, "method": {"name": "Boltzmann equation at a constant relaxation time, on r²SCAN's bands with spin–orbit coupling", "program": "The DFT code and BoltzTraP2 26.3.1", "known_error": "In our only tests with gaps over 1 eV in r²SCAN, on three oxides and TiCoSb, whose gaps reach 2.2 eV, it fell short of all 14 measured coefficients, typically by a third. Our checks add no k-points between the lines that a note describes, so a value can occasionally be off by several times what they show, above all where many bands cross near an edge, as in a supercell."}, "notes": ["Each mass is that of one parabolic band with as many electrons and the same conductivity or Seebeck coefficient.", "The values without an axis are for grains of all orientations side by side.", "While one sign of carrier conducts, the coefficient depends on how the relaxation time changes with energy, and not on its length. The second set of values has scattering in proportion to the density of states, which in doped crystals missed measurements by more, nearly always falling short, and sometimes had the wrong sign.", "The highest power factor is sought among the dopings of 10¹⁷ to 10²¹ per cm³ that give the coefficient the carriers' own sign, and leave the Fermi level within 0.5 eV of the gap.", "Doping only moves the Fermi level in the static crystal's bands, which is crude at 10²¹ per cm³. Phonon drag and polarons are left out, and whether the crystal can be so doped or so heated isn't calculated.", "The remaining notes are on the crystal's structure and ground state.", "The gap in r²SCAN is typically 20 to 30% too narrow, by our tests."], "structure": {"cell": {"a": 5.143, "b": 7.648, "c": 9.359}, "sites": [["Na", "4a", 0.0263, 0.2085, 0.3342], ["Zn", "4a", 0.0224, 0.1102, 0.9897], ["H", "4a", 0.0252, 0.2815, 0.6232], ["Si", "4a", 0.0111, 0.4853, 0.8386], ["O", "4a", 0.0815, 0.9625, 0.8263], ["O", "4a", 0.107, 0.1683, 0.5912], ["O", "4a", 0.1321, 0.832, 0.5691], ["O", "4a", 0.1752, 0.5187, 0.3501]], "relaxed_in": "r²SCAN", "starting_structure": "a calculated one from the Materials Project"}, "values": {"net_doping_per_cm3": [1e+18, 1e+19, 1e+20, 1e+21], "seebeck_coefficient_microvolt_per_K": {"300 K": [-392, -202, -63, null], "600 K": [-482, -287, -116, null], "900 K": [-535, -339, -157, null]}, "seebeck_coefficient_with_scattering_by_density_of_states_microvolt_per_K": {"300 K": [-347, -162, -40, null], "600 K": [-435, -242, -81, null], "900 K": [-487, -291, -115, null]}, "seebeck_coefficient_by_axis_microvolt_per_K": {"a": {"300 K": [-392, -202, -63, null], "600 K": [-482, -287, -116, null], "900 K": [-536, -339, -157, null]}, "b": {"300 K": [null, null, -63, null], "600 K": [-482, -287, -116, null], "900 K": [-535, -338, -156, null]}, "c": {"300 K": [null, null, -63, null], "600 K": [null, null, -116, null], "900 K": [-536, -339, -157, null]}}, "conductivity_over_relaxation_time_1e18_per_ohm_m_s": {"300 K": [0.061, null, 5.8, null], "600 K": [0.06, 0.59, 5.8, null], "900 K": [0.058, 0.58, 5.7, null]}, "conductivity_over_relaxation_time_by_axis_1e18_per_ohm_m_s": {"a": {"300 K": [0.059, 0.59, 5.6, null], "600 K": [0.058, 0.57, 5.6, null], "900 K": [0.056, 0.56, 5.5, null]}, "b": {"300 K": [null, null, 5.8, null], "600 K": [0.059, 0.59, 5.7, null], "900 K": [0.058, 0.58, 5.6, null]}, "c": {"300 K": [null, null, 6.1, null], "600 K": [null, null, 6.0, null], "900 K": [0.061, 0.6, 5.9, null]}}, "fermi_level_above_the_conduction_band_bottom_eV": {"300 K": [-0.05, 0.02, 0.17, null], "600 K": [-0.16, -0.03, 0.15, null], "900 K": [-0.29, -0.1, 0.13, null]}, "conductivity_mass_in_electron_masses": {"300 K": [0.46, null, 0.48, null], "600 K": [0.47, 0.47, 0.49, null], "900 K": [0.48, 0.49, 0.5, null]}, "seebeck_mass_in_electron_masses": {"300 K": [0.45, 0.45, 0.46, null], "600 K": [0.46, 0.46, 0.46, null], "900 K": [0.46, 0.46, 0.47, null]}, "highest_power_factor_over_relaxation_time_1e10_W_per_m_K2_s": {"300 K": null, "600 K": 7.8, "900 K": 14}, "doping_at_that_power_factor_per_cm3": {"300 K": null, "600 K": 8e+19, "900 K": 1e+20}, "seebeck_coefficient_at_that_power_factor_microvolt_per_K": {"300 K": null, "600 K": -132, "900 K": -134}, "gap_of_these_bands_eV": 4.1}, "ground_state": {"method": "r²SCAN", "program": "dft", "energy_above_hull_meV_per_atom": 0, "magnetic_order": "none"}, "notes_on_the_results": {"notes": ["The bands have a gap of 4.10 eV, against a gap of 4.10 eV without spin–orbit coupling.", "Within 0.3 eV of their bottom, the conduction bands have minima at Γ (one valley).", "The sums count the calculated bands' states within 1.2 eV of the band edges, with BoltzTraP2's limit on the Fermi function's argument (fd._FD_XMAX) set to 60. For the second set, our script finds the mean squared velocity at each energy in bins of 0.005 meV, on up to eight randomly shifted k-meshes.", "BoltzTraP2 interpolated the bands from 359 k-points that symmetry leaves distinct, and misses further points near the edges by about 1 meV. The crystal's lattice planes lie up to 9.4 Å apart, so each k-point near a band edge was put on a line of 12 across the zone, at right angles to those planes. As a check, the sums were repeated with lines of half as many, and with a Fourier series that is smoother from one line to the next, each time with other random shifts. That changes the given tables of Seebeck coefficients and conductivities by 5% or less, with a coefficient's size taken as at least 86 μV/K and at most 500. Any that it changes by over 5%, or doesn't give, is null, as is an axis's coefficient wherever its conductivity is. So is any mass or power factor that rests on one, or itself changes by over 10%, or whose best doping isn't settled.", "A Seebeck coefficient is also null where the Fermi level would lie over 0.5 eV beyond the gap, which wasn't calculated."]}, "run_times": {"this_property": ["r²SCAN+SOC single point with band energies, 3 runs (32 atoms, 45 k-points): from 32 s (bands at 28 k-points) to 74 s (bands at 25 k-points) on 16 vCPUs, summing to 2.9 min.", "r²SCAN+SOC single point with band energies, 2 runs (32 atoms, 45 k-points): 2.3 min (bands at 125 k-points) and 4.7 min (bands at 126 k-points) on 16 vCPUs (Intel Xeon).", "BoltzTraP2, band interpolation and Boltzmann transport, 3 runs (32 atoms, 32 bands): from 36 s (359 irreducible k-points) to 39 s (221 irreducible k-points) on 4 vCPUs (Intel Xeon), summing to 1.9 min.", "BoltzTraP2, band interpolation and search for valleys (32 atoms, 32 bands, 114 irreducible k-points): 2 s on 4 vCPUs (AMD EPYC).", "Together these used 2.8 vCPU-hours."]}}